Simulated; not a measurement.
{"formula": "Ba2YInS5", "space_group": "Cmc2_1", "property": "piezoelectric response", "method": {"name": "r²SCAN+rVV10, from the Berry phases and stresses of strained cells, the Born charges and the vibrations at Γ, at 0 K, with the response to a field in r²SCAN", "program": "dft", "known_error": "In our tests of r²SCAN on three crystals like wurtzite, d₃₃ was 2 to 20% from the measured one, and a soft crystal's coefficients, or those whose electrons' and atoms' parts largely cancel, can be much further off."}, "notes": ["The coefficients are the independent ones of one domain, in Voigt's notation, with x along a and y in the plane of a and b. e is for a held strain, and d for a free crystal. Both change sign in the inverted crystal.", "The remaining notes are on the crystal's structure and ground state.", "The gap in r²SCAN+rVV10 is typically 20 to 30% too narrow, by our tests."], "structure": {"cell": {"a": 4.12, "b": 17.97, "c": 12.887}, "sites": [["Ba", "4a", 0, 0.115, 0], ["Ba", "4a", 0, 0.1343, 0.3705], ["Y", "4a", 0, 0.2121, 0.6645], ["In", "4a", 0, 0.4518, 0.2411], ["S", "4a", 0, 0.0508, 0.6323], ["S", "4a", 0, 0.2893, 0.0269], ["S", "4a", 0, 0.3154, 0.3087], ["S", "4a", 0, 0.3581, 0.6821], ["S", "4a", 0, 0.4944, 0.9116]], "relaxed_in": "r²SCAN+rVV10", "starting_structure": "a calculated one from the Alexandria database"}, "values": {"largest_longitudinal_e_C_per_m2": 0.28, "largest_longitudinal_d_pC_per_N": 5.2, "largest_shear_d_pC_per_N": 7.8, "size_of_hydrostatic_d_pC_per_N": 4.2, "largest_longitudinal_g_mV_m_per_N": 45.1, "largest_thickness_coupling_k2_percent": 0.9, "largest_shear_thickness_coupling_k2_percent": 1.2, "largest_clamped_film_e31f_C_per_m2": 0.24, "largest_harvesting_figure_GPa": 0.57, "e_C_per_m2": {"e15": 0.04, "e24": 0.19, "e31": 0.0, "e32": 0.29, "e33": 0.1}, "d_pC_per_N": {"d15": 1.1, "d24": 7.6, "d31": -1.4, "d32": 6.4, "d33": -0.8}, "elastic_constants_GPa": {"C11": 103, "C12": 26.5, "C13": 35.5, "C22": 55.0, "C23": 31.8, "C33": 68.9, "C44": 24.7, "C55": 36.2, "C66": 30.7}}, "ground_state": {"method": "r²SCAN+rVV10", "program": "dft", "energy_above_hull_meV_per_atom": 5, "magnetic_order": "none"}, "notes_on_the_results": {"notes": ["The longitudinal e is largest in size along (x, y, z) = (0.00, 0.78, 0.63), at +0.28 C/m². Of that, −0.11 comes from the electrons with the atoms held, and +0.39 from the atoms' shifts.", "A plate's most nearly longitudinal thickness vibration has a coupling k² of up to 0.9%, with the plate's normal along (x, y, z) = (0.00, 0.81, 0.59). Along it, the static permittivity with the cell held is 12.9, and the stiffness against stretching is 69 GPa. A shear thickness vibration's k² is up to 1.2%, with the normal along b. Its motion is along (x, y, z) = (0.00, 0.00, 1.00), with an e of 0.19 C/m² in size and a stiffness at zero field of 24.7 GPa. The static permittivity along that normal is 13.5.", "In a film that its substrate holds in the plane, the transverse coefficient e₃₁,f, which is the charge on its faces for a stretch in the plane, is up to 0.24 C/m² in size, with the film's normal along c. With that normal, e₃₁,f is +0.24 C/m² for a stretch along (x, y, z) = (0.00, 1.00, 0.00), against −0.05 for one across that. Of the +0.24, −0.02 comes from the electrons with the atoms held, and +0.26 from the atoms' shifts, to which the vibration at 245 cm⁻¹ (80% S and 19% Y, by kinetic energy) gives +0.18. The harvesting figure e₃₁,f²/ε is up to 0.57 GPa, with the normal along c, where the film's relative permittivity is 11.7.", "In size, the largest longitudinal d is 5.2 pC/N, along (x, y, z) = (0.00, 0.83, 0.56). The largest voltage coefficient g of a plate with electrodes on its faces, which is d over the free crystal's permittivity, both along its normal, is 45.1 mV m/N, along (x, y, z) = (0.00, 0.82, 0.58). The largest shear coefficient of any cut is 7.8 pC/N in size, with the field along c, and the shear in the plane normal to the field. The hydrostatic coefficient, which is the polarisation that an equal pressure on all sides gives, is 4.2 pC/N in size. For a field along the polar axis, in whichever sense gives the larger result, the least of the three principal strain coefficients is −1.4 pC/N."]}, "run_times": {"this_property": ["r²SCAN+rVV10 finite-difference Γ-point phonons with their ground state (18 atoms, 40 k-points): 2.8 min on 16 vCPUs (AMD EPYC).", "r²SCAN DFPT permittivity and Born charges with their ground state (18 atoms, 40 k-points, further k-points of its own for the field's response): 37 s on 16 vCPUs (AMD EPYC).", "r²SCAN+rVV10 single point with Berry-phase polarisation, 7 runs (18 atoms, 72 k-points): 12 to 17 s each on 16 vCPUs, summing to 1.7 min.", "Together these used 82 vCPU-minutes."]}}